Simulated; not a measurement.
{"formula": "DyAsO4", "space_group": "I4_1/amd", "property": "electric field gradients and quadrupole couplings", "method": {"name": "r²SCAN", "program": "our DFT code", "known_error": "In our tests on 74 crystals, 83 quadrupole couplings of various elements lay typically 10% from the measured ones, and within 25% four times in five, though small ones can be far off."}, "notes": ["The gradients are for atoms at rest. Vzz is the tensor's principal value of largest size. A coupling is the size of eQVzz/h, for the isotope's tabulated quadrupole moment Q (Stone, IAEA, INDC(NDS)-0833, 2021).", "Any hyperfine field from the 4f moments of Dy is left out.", "The remaining notes are on the crystal's structure and ground state.", "Dy is calculated as trivalent, with its 4f electrons held in the core, so their moment and levels are left out. Its PAW file is pslibrary's, regenerated with an added f projector that was set by agreement with VASP.", "The gap in r²SCAN is usually too narrow, but the 4f levels that are left out, above all Pr's and Tb's, can really lie inside a wide gap, and make the real one narrower still."], "structure": {"origin_choice": 2, "cell": {"a": 7.058, "c": 6.285}, "sites": [["Dy", "4a", 0, 0.75, 0.125], ["As", "4b", 0, 0.25, 0.375], ["O", "16h", 0, 0.0684, 0.2005]], "relaxed_in": "r²SCAN", "starting_structure": "a measured one from the Crystallography Open Database"}, "values": {"sites": {"Dy": {"Vzz_1e21_V_per_m2": null}, "As": {"Vzz_1e21_V_per_m2": -3.68, "asymmetry": 0.0, "Vzz_axis": "along c", "isotope": "75As", "quadrupole_coupling_size_MHz": 27.7, "highest_NQR_line_MHz": 13.8}, "O": {"Vzz_1e21_V_per_m2": 12.7, "asymmetry": 0.09, "isotope": "17O", "quadrupole_coupling_size_MHz": 7.86, "highest_NQR_line_MHz": 2.35}}}, "ground_state": {"method": "r²SCAN", "program": "our DFT code", "energy_above_hull_meV_per_atom": 0, "magnetic_order_without_4f_moments": "none"}, "notes_on_the_results": {"notes": ["In 10²¹ V/m², Vzz comes out as +0.05 (asymmetry 0.00) at Dy. That isn't given as a value, since the 4f electrons are frozen as a round shell, which leaves out their own gradient.", "By Löwdin's projections, As's p orbital along the axis of Vzz holds 0.66 electrons, and the two across it 0.67 each on average. These counts move charge from anions to cations, so they compare only between sites with like neighbours, and to about 0.03 electron. In our tests an imbalance of under 0.2 electron followed the gradient poorly."]}, "run_times": {"this_property": ["Our DFT code, r²SCAN single point with electric field gradients (12 atoms, 256 k-points): 8 s on 4 vCPUs (AMD EPYC).", "Our DFT code, r²SCAN single point (12 atoms, 256 k-points): 12 s on 4 vCPUs (AMD EPYC).", "Together these used 80 vCPU-seconds."]}}